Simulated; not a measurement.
{"formula": "Y6ScS8", "space_group": "Fm-3m", "property": "orbital make-up of the electronic states", "method": {"name": "r²SCAN, with Löwdin's projections of the states", "program": "our DFT code", "known_error": "In our tests on 61 crystals, our DFT code and VASP agreed within 0.05 eV on a centre and 1 point on a share nine times in ten, but another choice of orbitals often changes a share by 10 to 60% of itself, and typically moves a centre by 0.1 eV, or by 0.3 for an early metal's d and 0.7 for a metal's p."}, "notes": ["Our DFT code projects the states on free atoms' orbitals, made orthogonal by Löwdin's method, and our own script averages over energy, so counts and shares are approximate.", "A shell's centre is the mean energy of the middle 80% of its filled states, over all its element's atoms, and its marks are the means around their 10% and 90% points. Its count includes its share of the bonds, so a formally empty shell has one too.", "Energies are from the Fermi level, and states are counted down to −17 eV. A shell may have gaps between its marks, so its centre is a mean and needn't be a level. Weight in a distant band can pull a mark far out, and the centre too.", "Densities of states are of both spins, and are converged to about 5%, except beside narrow peaks and in dips. Those at the Fermi level are averaged over about 0.1 eV, so beside a steep edge they take in its tail.", "The rest of the states lies in shells that aren't named, such as most elements' outer s, or in no orbital, as between the atoms. Most metals' empty p shells aren't projected on, so their neighbours' counts and shares take in part of that weight.", "The d shells of Y and Sc are wide enough to take in part of the neighbours' states, so their weight in the filled states and at the Fermi level can be too high."], "structure": {"cell": {"a": 10.979}, "sites": [["Y", "24d", 0, 0.25, 0.25], ["Sc", "4a", 0, 0, 0], ["S", "8c", 0.25, 0.25, 0.25], ["S", "24e", 0.2419, 0, 0]], "relaxed_in": "r²SCAN", "starting_structure": "a calculated one from the Alexandria database"}, "values": {"filled_shells": {"Y 4d": {"electrons_per_atom": 2.1, "centre_eV": null, "lower_mark_eV": null, "upper_mark_eV": -0.4}, "Sc 3d": {"electrons_per_atom": 1.7, "centre_eV": null, "lower_mark_eV": null, "upper_mark_eV": -0.2}, "S 3p": {"electrons_per_atom": 4.7, "centre_eV": -5.13, "lower_mark_eV": -6.4, "upper_mark_eV": -4.0}}, "states_at_the_fermi_level_per_eV_per_atom": 0.36, "mean_states_per_eV_per_atom_in_ranges_from_the_fermi_level": {"−1.5 to 0 eV": 0.21, "−0.3 to 0 eV": 0.34, "0 to 0.3 eV": 0.45, "0 to 1.5 eV": 0.55}, "shares_at_the_fermi_level_percent": {"Y 4d": 63, "Sc 3d": 21, "S 3p": 9, "the rest": 7}, "states_at_the_fermi_level_per_eV_per_atom_of_its_element": {"Y 4d": 0.57, "Sc 3d": 1.12, "S 3p": 0.06}}, "ground_state": {"method": "r²SCAN", "program": "our DFT code", "energy_above_hull_meV_per_atom": 0, "magnetic_order": "none"}, "notes_on_the_results": {"notes": ["Part of Y 4d lies far down, among the s bands, which pull its lower mark down to −12.2 eV, and can pull its centre too, which comes out at −4.57 eV, so neither is given as a value.", "Part of Sc 3d lies far down, among the s bands, which pull its lower mark down to −9.8 eV, and can pull its centre too, which comes out at −3.93 eV, so neither is given as a value.", "Within 1.5 eV of the Fermi level the density of states, per eV and atom and averaged over about 0.1 eV, is highest (0.64) at +1.20 eV. Within 1.5 eV of the Fermi level it is lowest (0.094) at the lower end of that range."]}, "run_times": {"this_property": ["Our DFT code, r²SCAN single point with density of states (15 atoms, 6×6×6 k-mesh, 11×11×11 k-mesh for the density of states): 14 s on 16 vCPUs (AMD EPYC)."]}}